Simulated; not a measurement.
{"formula": "CoSn2", "space_group": "I4/mcm", "property": "Mössbauer parameters", "of": {"nucleus": "119Sn"}, "method": {"name": "r²SCAN", "program": "dft", "known_error": "In our tests its isomer shifts missed 27 measured ones by 0.12 mm/s on average, and its splittings were typically a quarter off, and too large for tin(II)."}, "notes": ["The parameters are for atoms at rest. The splitting has the sign of eQVzz, for the excited nucleus's tabulated quadrupole moment Q of −132 mb (Stone, IAEA, INDC(NDS)-0833, 2021).", "The hyperfine field rests on the calculated magnetic order, leaves out its orbital and dipolar parts, and isn't given as a value. At Sb in Pd₂MnSb it was 15% too large (Phys. Rev. C 13, OSTI 7362589).", "The isomer shift is against CaSnO₃ or SnO₂, from the density at the nucleus by a straight line that is fitted to measured shifts. How well it ranks similar crystals hasn't been tested.", "Spin–orbit coupling is left out, which can move the gradients at and beside Sn. In our tests it moved some heavy elements' by next to nothing, and Bi's in Bi₂Se₃ by over half.", "The gradients are those of the magnetic state, whose order, uneven filling of the orbitals or slight distortion can give a site a gradient or an asymmetry that the structure's symmetry forbids.", "The remaining notes are on the crystal's structure and ground state.", "A real form can lie above another if it is made at high pressure or temperature. DFT can also misrank two forms, as r²SCAN puts rutile above anatase, and hcp Co above bcc.", "r²SCAN puts the magnetic metals Cr, Fe and Co too low in energy beside many of their compounds, so one that has been made can seem unstable, most of all where that element is among its competing phases. r²SCAN puts grey tin, the reference for Sn, about 0.1 eV per atom too far below white tin, the metal (against the real difference in Mehl et al., arXiv:2010.07168). So a metal's formation energy can be about 0.1 eV too high for each Sn atom, as our fit to measured intermetallics also finds, with a wide scatter. That changes its energy above the hull only where elemental Sn is a competing phase.", "r²SCAN can give a metal moments that are too large, or that the real one lacks, and can choose the wrong order."], "structure": {"cell": {"a": 6.32, "c": 5.452}, "sites": [["Co", "4a", 0, 0, 0.25], ["Sn", "8h", 0.1671, 0.6671, 0]], "relaxed_in": "r²SCAN", "starting_structure": "a measured one from the Crystallography Open Database"}, "values": {"sites": {"Sn": {"isomer_shift_mm_per_s": 2.02, "quadrupole_splitting_mm_per_s": 0.87, "Vzz_1e21_V_per_m2": -10.4, "asymmetry": 0.1, "Vzz_axis": "at right angles to c", "contact_hyperfine_field_T": null}}}, "ground_state": {"method": "r²SCAN", "program": "dft", "energy_above_hull_meV_per_atom": 112, "magnetic_order": "antiferromagnetic"}, "notes_on_the_results": {"notes": ["At Sn the calculation gives a contact hyperfine field of zero.", "By Löwdin's projections, Sn's valence shell holds 1.48 s and 2.63 p electrons, of which the p orbital along the axis of Vzz holds 0.98 electrons, and the two across it 0.83 each on average. These counts move charge from anions to cations, so they compare only between sites with like neighbours, and to about 0.03 electron. So small an imbalance says little about the gradient. In a few test crystals an s electron was worth about +3.6 mm/s of shift, and a p electron −0.4.", "The remaining notes are on the crystal's structure and ground state.", "Another structure of this formula, one built by analogy with a form of IrSn₂, in space group Fm-3m, lies 55 meV per atom below the crystal."]}, "run_times": {"this_property": ["r²SCAN single point with electric field gradients, 2 runs (12 atoms, spin-polarised): 25 s (384 k-points) and 41 s (784 k-points) on 16 vCPUs (AMD EPYC).", "r²SCAN single point (12 atoms, 384 k-points, spin-polarised): 31 s on 16 vCPUs (AMD EPYC).", "Together these used 26 vCPU-minutes."]}}